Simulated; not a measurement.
{"formula": "Mn2Pd6Ag", "space_group": "C2/m", "property": "magnetic moments under pressure", "method": {"name": "r²SCAN, from cells of slightly less and more volume with the shape and atoms relaxed, at 0 K", "program": "dft", "known_error": "In our tests of r²SCAN on three strongly magnetic metals, the net moment's fall with pressure was within 12% of the measured one in two of them, but three times too small in YFe₂, and in 29 crystals whose d ln m/d ln V was 1 or more, another meta-GGA found no magnetic order in half, and typically differed by a factor of two in the rest."}, "notes": ["The remaining notes are on the crystal's structure and ground state.", "r²SCAN can give a metal moments that are too large, or that the real one lacks, and can choose the wrong order."], "values": {"log_moment_slope_with_log_volume": 0.27, "hydrostatic_bulk_modulus_GPa": 152}, "structure": {"cell": {"a": 8.607, "b": 4.005, "c": 8.245, "beta": 106.3}, "sites": [["Mn", "4i", 0.3246, 0, 0.7697], ["Pd", "4i", 0.0036, 0, 0.334], ["Pd", "4i", 0.3342, 0, 0.4449], ["Pd", "4i", 0.3363, 0, 0.1104], ["Ag", "2a", 0, 0, 0]], "relaxed_in": "r²SCAN", "starting_structure": "a calculated one from the Alexandria database"}, "ground_state": {"method": "r²SCAN", "program": "dft", "energy_above_hull_meV_per_atom": 26, "magnetic_order": "antiferromagnetic"}, "notes_on_the_results": {"notes": ["With 2% less and more volume (steps of 0.02 in ln V), and the shape and atoms relaxed, in the same magnetic order, the pressure changes by +3.20 and −2.88 GPa, which is a bulk modulus of 152 GPa. Each 1% of volume changes a by 0.30%, b by 0.36% and c by 0.32%, and the angles too.", "The integral of the spin density's size, which is 1.05 μB per atom, changes by −0.55% when squeezed and by +0.53% when stretched, so d ln m/d ln V is 0.27."]}, "run_times": {"this_property": ["r²SCAN relaxation in a fixed cell, 9 runs (9 atoms, 675 k-points, spin-polarised): from 71 s (2 steps) to 1.8 min (3 steps) on 16 vCPUs, summing to 14 min."]}}